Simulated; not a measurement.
{"series": "Ions by the loss of I from GeBrₙI2, in the gas", "what_changes": "the number of Br ligands, n", "about": "These values are gathered from the members' own records, and the series may have further members that aren't given here. A pair of members is compared in the methods that have both. The methods disagree on it if two put it in opposite orders, each by more than any stated margin, and it's otherwise too close to tell if one is within that margin. Signs are counted likewise. A percentage is null where the mean size is within the margin. Agreement between methods doesn't show that they're right.", "quantities": [{"quantity": "the threshold at 0 K of dissociative attachment, with the electron on what is lost, in eV", "methods_and_checks": ["A threshold is the least energy that an electron has to bring for the parts at rest, with no barrier or resonance calculated, and a negative one means that the step gives out energy. Single points in PySCF, in a triple-zeta basis with diffuse functions (quadruple zeta for CCSD(T)), on ωB97X-D3(BJ) structures, with a shared spin–orbit shift and, unless the value is vertical, zero-point energy. A member may never have been made. Each ion has the lowest form that any start reached. Other isomers weren't searched for, and may lie lower. Thresholds of attachment aren't checked against measurements."], "members": [{"member": "e⁻ + GeI2 → GeI + I⁻", "ωB97M-V": -0.37, "PBE0-D3(BJ)": -0.23, "r²SCAN-D4": -0.27, "B2GP-PLYP-D3(BJ)": -0.2, "CCSD(T)": -0.35}, {"member": "e⁻ + GeBrI2 → GeBrI + I⁻", "ωB97M-V": -2.06, "PBE0-D3(BJ)": -1.83, "r²SCAN-D4": -1.84, "B2GP-PLYP-D3(BJ)": -1.88, "CCSD(T)": -2.03}, {"member": "e⁻ + GeBr2I2 → GeBr2I + I⁻", "ωB97M-V": -0.66, "PBE0-D3(BJ)": -0.61, "r²SCAN-D4": -0.75, "B2GP-PLYP-D3(BJ)": -0.51, "CCSD(T)": -0.59}], "agreement": {"margin": 0.05, "all methods": {"on_each_member's_sign": {"agree": 3, "disagree": 0}, "on_each_pair's_order": {"agree": 3, "disagree": 0}}, "PBE0-D3(BJ) against ωB97M-V": {"on_each_member's_sign": {"agree": 3, "disagree": 0}, "on_each_pair's_order": {"agree": 3, "disagree": 0}, "mean_difference": 0.14, "mean_absolute_difference_as_percent_of_the_mean_size": 13.6, "mean_absolute_difference_in_changes_between_members_as_percent_of_their_mean_size": 10.7}, "r²SCAN-D4 against ωB97M-V": {"on_each_member's_sign": {"agree": 3, "disagree": 0}, "on_each_pair's_order": {"agree": 3, "disagree": 0}, "mean_difference": 0.0767, "mean_absolute_difference_as_percent_of_the_mean_size": 13.3, "mean_absolute_difference_in_changes_between_members_as_percent_of_their_mean_size": 18.3}, "B2GP-PLYP-D3(BJ) against ωB97M-V": {"on_each_member's_sign": {"agree": 3, "disagree": 0}, "on_each_pair's_order": {"agree": 3, "disagree": 0}, "mean_difference": 0.167, "mean_absolute_difference_as_percent_of_the_mean_size": 16.2, "mean_absolute_difference_in_changes_between_members_as_percent_of_their_mean_size": 1.8}, "CCSD(T) against ωB97M-V": {"on_each_member's_sign": {"agree": 3, "disagree": 0}, "on_each_pair's_order": {"agree": 3, "disagree": 0}, "mean_difference": 0.04, "mean_absolute_difference_as_percent_of_the_mean_size": 3.9, "mean_absolute_difference_in_changes_between_members_as_percent_of_their_mean_size": 3.0}}}, {"quantity": "the threshold at 0 K of dissociative ionisation, in eV", "methods_and_checks": ["A threshold is the least energy that an electron has to bring for the parts at rest, with no barrier or resonance calculated, and a negative one means that the step gives out energy. Single points in PySCF, in a triple-zeta basis with diffuse functions (quadruple zeta for CCSD(T)), on ωB97X-D3(BJ) structures, with a shared spin–orbit shift and, unless the value is vertical, zero-point energy. A member may never have been made. Each ion has the lowest form that any start reached. Other isomers weren't searched for, and may lie lower. The check that follows covers only the members that are marked as within it. On 16 measured thresholds of dissociative ionisation (of halomethanes, three hydrides and three carbonyls), ωB97M-V is off by a mean of 0.25 eV (2.1%), which passes the limit of 3% that was set beforehand, as do its trends."], "members": [{"member": "e⁻ + GeI2 → GeI⁺ + I + 2 e⁻", "ωB97M-V": 9.76, "PBE0-D3(BJ)": 9.99, "r²SCAN-D4": 10.03, "B2GP-PLYP-D3(BJ)": 9.86, "CCSD(T)": 9.77}, {"member": "e⁻ + GeBrI2 → GeBrI⁺ + I + 2 e⁻", "ωB97M-V": 10.13, "PBE0-D3(BJ)": 10.29, "r²SCAN-D4": 10.28, "B2GP-PLYP-D3(BJ)": 10.22, "CCSD(T)": 10.16}, {"member": "e⁻ + GeBr2I2 → GeBr2I⁺ + I + 2 e⁻", "ωB97M-V": 10.22, "PBE0-D3(BJ)": 10.31, "r²SCAN-D4": 10.26, "B2GP-PLYP-D3(BJ)": 10.27, "CCSD(T)": 10.22}], "agreement": {"margin": 0.05, "all methods": {"on_each_member's_sign": {"agree": 3, "disagree": 0}, "on_each_pair's_order": {"agree": 2, "disagree": 0, "too_close_to_tell": 1}}, "PBE0-D3(BJ) against ωB97M-V": {"on_each_member's_sign": {"agree": 3, "disagree": 0}, "on_each_pair's_order": {"agree": 2, "disagree": 0, "too_close_to_tell": 1}, "mean_difference": 0.16, "mean_absolute_difference_as_percent_of_the_mean_size": 1.6, "mean_absolute_difference_in_changes_between_members_as_percent_of_their_mean_size": 30.4}, "r²SCAN-D4 against ωB97M-V": {"on_each_member's_sign": {"agree": 3, "disagree": 0}, "on_each_pair's_order": {"agree": 2, "disagree": 0, "too_close_to_tell": 1}, "mean_difference": 0.153, "mean_absolute_difference_as_percent_of_the_mean_size": 1.5, "mean_absolute_difference_in_changes_between_members_as_percent_of_their_mean_size": 50.0}, "B2GP-PLYP-D3(BJ) against ωB97M-V": {"on_each_member's_sign": {"agree": 3, "disagree": 0}, "on_each_pair's_order": {"agree": 2, "disagree": 0, "too_close_to_tell": 1}, "mean_difference": 0.08, "mean_absolute_difference_as_percent_of_the_mean_size": 0.8, "mean_absolute_difference_in_changes_between_members_as_percent_of_their_mean_size": 10.9}, "CCSD(T) against ωB97M-V": {"on_each_member's_sign": {"agree": 3, "disagree": 0}, "on_each_pair's_order": {"agree": 3, "disagree": 0}, "mean_difference": 0.0133, "mean_absolute_difference_as_percent_of_the_mean_size": 0.1, "mean_absolute_difference_in_changes_between_members_as_percent_of_their_mean_size": 6.5}}}, {"quantity": "the threshold at 0 K of dissociative attachment, with the electron on what remains, in eV", "methods_and_checks": ["A threshold is the least energy that an electron has to bring for the parts at rest, with no barrier or resonance calculated, and a negative one means that the step gives out energy. Single points in PySCF, in a triple-zeta basis with diffuse functions (quadruple zeta for CCSD(T)), on ωB97X-D3(BJ) structures, with a shared spin–orbit shift and, unless the value is vertical, zero-point energy. A member may never have been made. Each ion has the lowest form that any start reached. Other isomers weren't searched for, and may lie lower. Thresholds of attachment aren't checked against measurements."], "members": [{"member": "e⁻ + GeI2 → GeI⁻ + I", "ωB97M-V": 1.1, "PBE0-D3(BJ)": 1.22, "r²SCAN-D4": 1.14, "B2GP-PLYP-D3(BJ)": 1.28, "CCSD(T)": 1.07}, {"member": "e⁻ + GeBrI2 → GeBrI⁻ + I", "ωB97M-V": -0.9, "PBE0-D3(BJ)": -0.65, "r²SCAN-D4": -0.66, "B2GP-PLYP-D3(BJ)": -0.69, "CCSD(T)": -0.87}, {"member": "e⁻ + GeBr2I2 → GeBr2I⁻ + I", "ωB97M-V": -1.58, "PBE0-D3(BJ)": -1.35, "r²SCAN-D4": -1.43, "B2GP-PLYP-D3(BJ)": -1.35, "CCSD(T)": -1.47}], "agreement": {"margin": 0.05, "all methods": {"on_each_member's_sign": {"agree": 3, "disagree": 0}, "on_each_pair's_order": {"agree": 3, "disagree": 0}}, "PBE0-D3(BJ) against ωB97M-V": {"on_each_member's_sign": {"agree": 3, "disagree": 0}, "on_each_pair's_order": {"agree": 3, "disagree": 0}, "mean_difference": 0.2, "mean_absolute_difference_as_percent_of_the_mean_size": 16.8, "mean_absolute_difference_in_changes_between_members_as_percent_of_their_mean_size": 4.9}, "r²SCAN-D4 against ωB97M-V": {"on_each_member's_sign": {"agree": 3, "disagree": 0}, "on_each_pair's_order": {"agree": 3, "disagree": 0}, "mean_difference": 0.143, "mean_absolute_difference_as_percent_of_the_mean_size": 12.0, "mean_absolute_difference_in_changes_between_members_as_percent_of_their_mean_size": 7.5}, "B2GP-PLYP-D3(BJ) against ωB97M-V": {"on_each_member's_sign": {"agree": 3, "disagree": 0}, "on_each_pair's_order": {"agree": 3, "disagree": 0}, "mean_difference": 0.207, "mean_absolute_difference_as_percent_of_the_mean_size": 17.3, "mean_absolute_difference_in_changes_between_members_as_percent_of_their_mean_size": 1.9}, "CCSD(T) against ωB97M-V": {"on_each_member's_sign": {"agree": 3, "disagree": 0}, "on_each_pair's_order": {"agree": 3, "disagree": 0}, "mean_difference": 0.0367, "mean_absolute_difference_as_percent_of_the_mean_size": 4.7, "mean_absolute_difference_in_changes_between_members_as_percent_of_their_mean_size": 5.2}}}]}